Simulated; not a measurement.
{"formula": "Cs3Bi2ScS6", "space_group": "C2/m", "property": "spin–orbit splittings at the band edges", "method": {"name": "r²SCAN with spin–orbit coupling", "program": "dft", "known_error": "In our tests on 11 semiconductors with no atom heavier than tellurium, r²SCAN's split-off energies were typically 5% under the measured ones (in Carrier and Wei, arXiv:cond-mat/0403409), while its gaps are usually too narrow, and its spin splittings have had only one test against measurement (Sakano et al., arXiv:1205.3005)."}, "notes": ["The bands, and so the gap, were made self-consistent with spin–orbit coupling, with no atom moved.", "The crystal has an inversion, which with time reversal keeps every level twofold, so no band's spins are split.", "Coordinates of k are in the reciprocal axes of the conventional cell.", "The remaining notes are on the crystal's structure and ground state.", "Without spin–orbit coupling, the gap in r²SCAN+rVV10 of a compound of Pb, Bi or Po can be far wider than the real one, as it is in PbTe and Bi₂Te₃.", "With spin–orbit coupling a gap in r²SCAN+rVV10 is usually too narrow, so it needn't be nearer the real one than the gap without."], "values": {"r²SCAN_gap_without_the_coupling_eV": 2.15, "r²SCAN_gap_with_the_coupling_eV": 1.64, "valence_top_at": "zone-boundary point k = (0, 1, 0.5)", "conduction_bottom_at": "zone-boundary point k = (0, 0, 0.5)", "valence_spin_splitting_meV": 0, "valence_spin_splitting_coefficient_α_eV_Å": 0, "conduction_spin_splitting_meV": 0, "conduction_spin_splitting_coefficient_α_eV_Å": 0}, "structure": {"cell": {"a": 7.05, "b": 12.204, "c": 8.309, "beta": 106.43}, "sites": [["Cs", "2a", 0, 0, 0], ["Cs", "4g", 0, 0.3279, 0], ["Bi", "4h", 0, 0.1663, 0.5], ["Sc", "2d", 0, 0.5, 0.5], ["S", "4i", 0.2496, 0, 0.686], ["S", "8j", 0.2173, 0.3437, 0.6834]], "relaxed_in": "r²SCAN+rVV10", "starting_structure": "a calculated one from the Alexandria database"}, "ground_state": {"method": "r²SCAN+rVV10", "program": "dft", "energy_above_hull_meV_per_atom": 3, "magnetic_order": "none"}, "notes_on_the_results": {"notes": ["Without the coupling, the conduction edge at the zone-boundary point k = (0, 0, 0.5) has three levels within 901 meV. With it, the second pair of levels there lies 1.11 eV higher than the first, and the third 1.44 eV higher. The closest fit to one threefold level has a split-off energy of 949 meV. That doesn't count as a value, since levels so far apart may be unrelated, and fit by chance.", "Without the coupling, the valence edge isn't a threefold level that lies clear of the other bands, so it gets no split-off energy."]}, "run_times": {"this_property": ["r²SCAN single point, 2 runs (12 atoms): 11 s (30 k-points) and 41 s (108 k-points) on 4 vCPUs (Intel Xeon).", "r²SCAN single point with band energies (12 atoms, 30 k-points, bands at 76 k-points): 6 s on 16 vCPUs (AMD EPYC).", "r²SCAN single point with band energies, 2 runs (12 atoms, 30 k-points): 9 s (bands at 10 k-points) and 25 s (bands at 36 k-points) on 4 vCPUs (Intel Xeon).", "r²SCAN+SOC single point with band energies (12 atoms, 30 k-points, with a search for the band edges over many further k-points): 28 s on 16 vCPUs (Intel Xeon).", "Together these used 15 vCPU-minutes."]}}